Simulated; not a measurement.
{"formula": "CsRbS2", "space_group": "Pnma", "property": "spin–orbit splittings at the band edges", "method": {"name": "r²SCAN with spin–orbit coupling", "program": "our DFT code", "known_error": "In our tests on 11 semiconductors with no atom heavier than tellurium, r²SCAN's split-off energies were typically 5% under the measured ones (in Carrier and Wei, arXiv:cond-mat/0403409), while its gaps are usually too narrow, and its spin splittings have had only one test against measurement (Sakano et al., arXiv:1205.3005)."}, "notes": ["The bands, and so the gap, were made self-consistent with spin–orbit coupling, with no atom moved.", "The crystal has an inversion, which with time reversal keeps every level twofold, so no band's spins are split.", "Coordinates of k are in the reciprocal axes of the conventional cell.", "The remaining notes are on the crystal's structure and ground state.", "The gap in r²SCAN+rVV10 is typically 20 to 30% too narrow, by our tests."], "values": {"r²SCAN_gap_without_the_coupling_eV": 1.97, "r²SCAN_gap_with_the_coupling_eV": 1.97, "valence_top_at": "near k = (0.17, 0, 0)", "conduction_bottom_at": "zone-boundary point k = (0, 0.5, 0)", "valence_spin_splitting_meV": 0, "valence_spin_splitting_coefficient_α_eV_Å": 0, "conduction_spin_splitting_meV": 0, "conduction_spin_splitting_coefficient_α_eV_Å": 0}, "structure": {"cell": {"a": 9.062, "b": 6.254, "c": 10.283}, "sites": [["Cs", "4c", 0.0588, 0.25, 0.1452], ["Rb", "4c", 0.1058, 0.25, 0.6095], ["S", "8d", 0.2384, 0.5802, 0.3802]], "relaxed_in": "r²SCAN+rVV10", "starting_structure": "a guess, made by putting other elements into another crystal's structure, and relaxing or resizing it with learned potentials"}, "ground_state": {"method": "r²SCAN+rVV10", "program": "our DFT code", "energy_above_hull_meV_per_atom": 3, "magnetic_order": "none"}, "notes_on_the_results": {"notes": ["Without the coupling, neither edge is a threefold level that lies clear of the other bands, so no split-off energy is given.", "The remaining notes are on the crystal's structure and ground state.", "An estimate puts this formula's other structure higher. It rests on a stored DFT result in VASP's r²SCAN+rVV10, shifted by a fit to the scale of our DFT code's r²SCAN+rVV10. Only the shift depends on a structure that a learned potential relaxed."]}, "run_times": {"this_property": ["Our DFT code, r²SCAN single point, 2 runs (16 atoms): 13 s (16 k-points) and 27 s (72 k-points) on 4 vCPUs (AMD EPYC).", "Our DFT code, r²SCAN single point with band energies (16 atoms, 16 k-points, bands at 54 k-points): 12 s on 16 vCPUs (AMD EPYC).", "Our DFT code, r²SCAN single point with band energies, 2 runs (16 atoms, 16 k-points): 21 s (bands at 10 k-points) and 23 s (bands at 19 k-points) on 4 vCPUs (AMD EPYC).", "Our DFT code, r²SCAN+SOC single point with band energies (16 atoms, 16 k-points, with a search for the band edges over many further k-points): 23 s on 16 vCPUs (AMD EPYC).", "Together these used 15 vCPU-minutes."]}}